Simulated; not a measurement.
{"formula": "CdZn4O5", "space_group": "I-4m2", "property": "point defect", "of": {"defect": "interstitial Zn"}, "method": {"name": "HSE06 supercell at one k-point, with the atoms held where r²SCAN left them after a search in PBEsol, and corrected for its size", "program": "VASP 6.6.1, with our DFT code for the band gap and the permittivities, and pydefect 0.10.1 for the correction"}, "notes": ["Charges from +2 to 0 were calculated, in a supercell of 90 atoms whose images lie 9.8 Å apart. There, at one mean-value k-point, away from Γ, VASP relaxed six defect structures with PBEsol, and then, with r²SCAN, the best at each charge that the defect held. A relaxation stops, often at its first step in the second functional, once it is predicted to gain under 4 meV more in the first or 8 meV in the second, and that gain is counted. One that runs out of steps may have up to 50 meV left. The size correction (after Kumagai and Oba) uses a static permittivity of 10.1 to 10.4 by axis.", "Only its likeliest places were calculated, so a lower one may have been missed. Only the nearest neighbours are listed, so longer bonds may be left out.", "A shallow level's depth isn't the hybrid's own, since the model takes its mass and permittivity from the study in r²SCAN.", "The remaining notes are on the crystal's structure and ground state.", "The gap of an oxide of Zn, Cd, In or tetravalent Sn in r²SCAN is often half the real one."], "caution": "Some of these results are doubtful; see the notes after them.", "values": {"host_band_gap_eV": 1.89, "stable_charges": [2, 1, 0], "further_charges_may_be_stable": true, "transition_levels": [{"charges": "+2/+1", "above_valence_band_eV": 1.8, "below_conduction_band_eV": 0.09, "kind": "shallow donor"}, {"charges": "+1/0", "above_valence_band_eV": 1.86, "below_conduction_band_eV": 0.02, "kind": "shallow donor"}]}, "structure": {"cell": {"a": 3.276, "c": 23.46}, "sites": [["Cd", "2a", 0, 0, 0], ["Zn", "4e", 0, 0, 0.2028], ["Zn", "4e", 0, 0, 0.3914], ["O", "2c", 0, 0.5, 0.25], ["O", "4f", 0, 0.5, 0.0615], ["O", "4f", 0, 0.5, 0.6557]], "relaxed_in": "r²SCAN", "starting_structure": "a calculated one, made by putting other elements into a structure from the Materials Project or the Crystallography Open Database and relaxing it with the learned potential PET-OMat"}, "ground_state": {"method": "r²SCAN", "program": "our DFT code", "energy_above_hull_meV_per_atom": 38, "magnetic_order": "none"}, "notes_on_the_results": {"notes": ["VASP then ran HSE06 on two of the defect's structures and on the perfect cell, with the atoms held. Those are the states that were stable in r²SCAN or might become so, and the hybrid hasn't tested any other charge. The valence-band top is the perfect cell's highest level, moved by r²SCAN's step from its k-point to the true top, and the gap of 1.9 eV is HSE06's by our DFT code.", "As the Fermi level rises through the gap, the defect's charge goes from +2 to +1, then 0. (+2/+1) is shallow: no deeper state of its electron was found, and a hydrogen-like model with a calculated band mass of 0.17 free-electron masses binds it by roughly 0.085 eV. (+1/0) is shallow: no deeper state of its electron was found, and a hydrogen-like model with a calculated band mass of 0.17 free-electron masses binds it by roughly 0.021 eV. No negative state was found to be stable in the gap.", "Counting from the valence-band top, the study from r²SCAN's energies, in the same gap, has (+2/+1) shallow, about 0.085 eV from the conduction-band bottom by a hydrogen-like model; (+1/0) shallow, about 0.021 eV from the conduction-band bottom by a hydrogen-like model.", "At a charge of +2, it has 4 O at 1.92 to 1.95 Å.", "In HSE06 some of the charge is in a band at a charge of +1, so that state is left out.", "No run was made at a negative charge, since the search stops where PBEsol shows no level of the defect's own for more electrons, so such a state isn't ruled out.", "These further numbers aren't settled. A state at a charge of +1 isn't counted, since some of the charge is in a band. If it is counted, then by HSE06's own states, at +2 and +1, (+2/+1) lies 0.01 eV inside the conduction band. The energy of so spread an electron depends on the cell. At its one k-point, the perfect crystal's lowest empty level lies 0.74 eV above the conduction-band bottom, and the electron gains up to 0.12 eV by exchange with itself."], "on_the_method": {"known_error": "This sort of defect wasn't checked systematically, but donors' levels deeper than 0.1 eV were 0.3 eV from measured ones on average, and anion vacancies' 0.5 eV."}}, "run_times": {"this_property": ["Our DFT code, r²SCAN single point (10 atoms, 81 k-points): 4 s on 4 vCPUs (Intel Xeon 6975P-C).", "Our DFT code, HSE06 single point (10 atoms, 144 k-points): 15 min on 16 vCPUs (AMD EPYC).", "Our DFT code, r²SCAN single point with band energies (10 atoms, 243 k-points, bands at 4 k-points): 8 s on 4 vCPUs (AMD EPYC 9R45).", "Our DFT code, r²SCAN DFPT Γ-point phonons, permittivity and Born charges with their ground state (10 atoms, 288 k-points, 1,944-point k-mesh for the density and further k-points of its own for the field's response): 9.3 min on 4 vCPUs (Intel Xeon 6975P-C).", "pydefect, finite-size charge corrections, 7 runs: 2 to 3 s each on 4 vCPUs, summing to 17 s.", "Its runs, timed or not, include those on the perfect crystal, and the semilocal search for the defect's structures."]}}